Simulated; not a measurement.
{"formula": "Ti3NbO8", "space_group": "C2/m", "property": "altermagnetism and spin splitting", "method": {"name": "r²SCAN+U (U = 1.4 eV on Ti)", "program": "dft", "known_error": "Its classing of a given order agreed with a second analysis for all 137 antiferromagnets in our tests, so it is as sure as the calculated order and structure."}, "notes": ["The remaining notes are on the crystal's structure and ground state.", "r²SCAN+U can choose the wrong magnetic order, or give one to a crystal that really has none.", "A U can give moments to a compound with one d electron that really has none, as it does the metal SrVO₃, and VO₂, whose ions really pair."], "values": {"is_altermagnet": false, "largest_spin_moment_within_a_sphere_μB": 0.59}, "structure": {"cell": {"a": 18.656, "b": 6.01, "c": 4.665, "beta": 90.37}, "sites": [["Ti", "4e", 0.25, 0.25, 0], ["Ti", "4g", 0, 0.2426, 0], ["Ti", "4i", 0.1262, 0, 0.5067], ["Nb", "4i", 0.3761, 0, 0.5051], ["O", "4i", 0.0479, 0, 0.1942], ["O", "4i", 0.2009, 0, 0.8111], ["O", "4i", 0.2977, 0, 0.1961], ["O", "4i", 0.4514, 0, 0.8051], ["O", "8j", 0.0744, 0.2593, 0.705], ["O", "8j", 0.1758, 0.2581, 0.2982]], "relaxed_in": "r²SCAN+U (U = 1.4 eV on Ti)", "starting_structure": "a calculated one from the Alexandria database"}, "ground_state": {"method": "r²SCAN+U", "program": "dft", "energy_above_hull_meV_per_atom": 6, "magnetic_order": "antiferromagnetic"}, "notes_on_the_results": {"notes": ["In the calculated order, spins are opposed in all of the Ti3–Ti3 pairs at 4.67 Å and in none at 4.71 Å. An element's sites are numbered as they come in the structure. The real crystal's pattern can be another.", "It isn't an altermagnet, since a translation takes one spin's atoms to the other's, which makes the two spins' bands the same at every k-point. None of the orders that were searched is one."]}}